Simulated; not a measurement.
{"formula": "Mo3Ni2Pt4", "space_group": "C2/m", "property": "orbital make-up of the electronic states", "method": {"name": "r²SCAN, with Löwdin's projections of the states", "program": "our DFT code", "known_error": "In our tests on 61 crystals, our DFT code and VASP agreed within 0.05 eV on a centre and 1 point on a share nine times in ten, but another choice of orbitals often changes a share by 10 to 60% of itself, and typically moves a centre by 0.1 eV, or by 0.3 for an early metal's d and 0.7 for a metal's p."}, "notes": ["Our DFT code projects the states on free atoms' orbitals, made orthogonal by Löwdin's method, and our own script averages over energy, so counts and shares are approximate.", "A shell's centre is the mean energy of the middle 80% of its filled states, over all its element's atoms, and its marks are the means around their 10% and 90% points. Its count includes its share of the bonds, so a formally empty shell has one too.", "Energies are from the Fermi level, and states are counted down to −12 eV, or −17 for Mo 4d. A shell may have gaps between its marks, so its centre is a mean and needn't be a level. Weight in a distant band can pull a mark far out, and the centre too.", "Densities of states are of both spins, and are converged to about 5%, except beside narrow peaks and in dips. Those at the Fermi level are averaged over about 0.1 eV, so beside a steep edge they take in its tail.", "The rest of the states lies in shells that aren't named, such as most elements' outer s, or in no orbital, as between the atoms. Most metals' empty p shells aren't projected on, so their neighbours' counts and shares take in part of that weight.", "These states are calculated without spin–orbit coupling, which would split Pt 5d."], "structure": {"cell": {"a": 8.67, "b": 3.792, "c": 8.182, "beta": 107.54}, "sites": [["Mo", "2a", 0, 0, 0], ["Mo", "4i", 0.3235, 0, 0.4393], ["Ni", "4i", 0.3408, 0, 0.7793], ["Pt", "4i", 0.0047, 0, 0.3298], ["Pt", "4i", 0.3302, 0, 0.1099]], "relaxed_in": "r²SCAN", "starting_structure": "a calculated one from the Alexandria database"}, "values": {"filled_shells": {"Mo 4d": {"electrons_per_atom": 5.2, "centre_eV": -3.05, "lower_mark_eV": -6.2, "upper_mark_eV": -0.5}, "Ni 3d": {"electrons_per_atom": 8.8, "centre_eV": -1.83, "lower_mark_eV": -3.9, "upper_mark_eV": -0.7}, "Pt 5d": {"electrons_per_atom": 8.8, "centre_eV": -4.32, "lower_mark_eV": -6.3, "upper_mark_eV": -1.6}}, "states_at_the_fermi_level_per_eV_per_atom": 0.82, "mean_states_per_eV_per_atom_in_ranges_from_the_fermi_level": {"−1.5 to 0 eV": 1.11, "−0.3 to 0 eV": 0.86, "0 to 0.3 eV": 0.92, "0 to 1.5 eV": 0.83}, "shares_at_the_fermi_level_percent": {"Mo 4d": 46, "Pt 5d": 23, "Ni 3d": 22, "the rest": 9}, "states_at_the_fermi_level_per_eV_per_atom_of_its_element": {"Mo 4d": 1.14, "Ni 3d": 0.81, "Pt 5d": 0.43}}, "ground_state": {"method": "r²SCAN", "program": "our DFT code", "energy_above_hull_meV_per_atom": 80, "magnetic_order": "none"}, "notes_on_the_results": {"notes": ["Within 1.5 eV of the Fermi level the density of states, per eV and atom and averaged over about 0.1 eV, is highest (1.52) at −1.40 eV. Within 1.5 eV of the Fermi level it is lowest (0.67) at +0.60 eV."]}, "run_times": {"this_property": ["Our DFT code, r²SCAN single point with density of states (9 atoms, 500 k-points, 3,249-point k-mesh for the density of states): 76 s on 16 vCPUs (Intel Xeon)."]}}